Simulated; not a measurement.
{"formula": "Mn2Sc2O7", "space_group": "Fd-3m", "property": "pair of antisites", "of": {"defect": "Mn and Sc on each other's sites", "charge": 0}, "method": {"name": "r²SCAN+U (U = 1.7 eV on Mn) supercell, relaxed in a fixed cell", "program": "dft", "known_error": "It wasn't checked against measurement; in our tests larger cells changed it by up to 0.52 eV, and may change it by more where the two atoms aren't neighbours or leave their sites."}, "notes": ["Two nearby atoms of unlike elements, from among Mn and Sc, were exchanged in a ferromagnetic supercell of 132 atoms that repeats every 11.7 Å, and all atoms were relaxed in the fixed cell.", "Only the neutral defect was calculated, though in a crystal with a gap a charged one may cost less.", "The remaining notes are on the crystal's structure and ground state.", "In our tests on oxides, the gap in r²SCAN with a U missed measured ones by 0.5 eV on average, and was about as often too wide as too narrow.", "r²SCAN+U can choose the wrong magnetic order, or give one to a crystal that really has none."], "caution": "Some of these results are doubtful; see the notes after them.", "structure": {"origin_choice": 2, "cell": {"a": 9.59}, "sites": [["Mn", "16c", 0, 0, 0], ["Sc", "16d", 0.5, 0.5, 0.5], ["O", "8b", 0.375, 0.375, 0.375], ["O", "48f", 0.3351, 0.125, 0.125]], "relaxed_in": "r²SCAN+U (U = 1.7 eV on Mn)", "starting_structure": "a calculated one from the Materials Project"}, "values": {"energy_to_exchange_two_nearby_atoms_eV": 3.3}, "ground_state": {"method": "r²SCAN+U", "program": "dft", "energy_above_hull_meV_per_atom": 0, "magnetic_order": "ferromagnetic"}, "notes_on_the_results": {"notes": ["The pair is Mn–Sc (3.39 Å), whose exchange takes 3.30 eV.", "The mean distance to the atoms that were nearest to each site goes from 1.88 to 2.04 Å with Sc on Mn's site (6 O) and from 2.26 to 2.20 Å with Mn on Sc's site (8 O, which end at 1.93 to 2.63 Å). Those atoms are each site's nearest before the swap, and needn't be so afterwards. The distances that shorten by 0.4 Å or more, to under 3.6 Å, are 2 O–O from 3.93 to 3.48 Å.", "The exchanged atoms' moments: Mn +3.1 μB, against +2.6 on its own site. Each is counted in a sphere whose size follows the atom's shortest bond, so part of a change can come from that. The crystal's gap in r²SCAN+U is 1.87 eV, and the swap leaves 1.0 empty states in it, about 0.6 eV above the valence band, and 1.0 empty states in it, about 1.3 eV above the valence band.", "With a U, electrons can settle in several states. Those beside the swap weren't fully searched, and no start moved an electron between atoms, so a lower state may have been missed.", "A learned potential (PET-OMat) gave DFT its first guess, and found no other low minimum by pushing the atoms around this pair, leaving aside any in which it goes back."]}, "run_times": {"this_property": ["The learned potential PET-OMat, relaxations of a supercell with an antisite pair (132 atoms, 1 defect position): 88 s on 16 vCPUs (AMD EPYC).", "r²SCAN+U relaxation in a fixed cell, 2 runs (132 atoms, 5 k-points, spin-polarised): 2.0 min (5 steps) and 2.7 min (7 steps) on 16 vCPUs (AMD EPYC).", "r²SCAN+U single point, 4 runs (132 atoms, spin-polarised): from 68 s (5 k-points) to 5.5 min (18 k-points) on 16 vCPUs (AMD EPYC), summing to 9.1 min.", "r²SCAN+U single point, 2 runs (22 atoms, spin-polarised): 21 s (30 k-points) and 43 s (108 k-points) on 4 vCPUs (AMD EPYC).", "Together these used 4.1 vCPU-hours.", "Its runs, timed or not, include those on the perfect crystal."]}}